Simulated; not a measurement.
{"formula": "GeO2", "space_group": "P4_2/mnm", "property": "shifts of the vibrations at Γ with pressure", "method": {"name": "harmonic modes at Γ, from force constants by perturbation theory in r²SCAN, in cells with 2% less and more volume, with the shape and atoms relaxed", "program": "The DFT code, with our own scripts for the modes and their slopes", "known_error": "In our tests on 14 insulators without moments, half of 62 measured slopes, all under 10 cm⁻¹ per GPa, were met within 0.4, and nine in ten within 1.1."}, "notes": ["A Grüneisen parameter is −d ln ν/d ln V, and a slope is that times the frequency over the bulk modulus, both at zero pressure and 0 K.", "In our tests, two codes' Grüneisen parameters differed by up to 0.15 for lines above 170 cm⁻¹, and mostly by up to 0.4 for those from 90 to 150, and none under 90 was compared. For a line near 90 cm⁻¹ that pressure softens fast, they were −5.9 and −4.4.", "Polar modes are taken at their transverse frequencies.", "The remaining notes are on the crystal's structure and ground state.", "The gap in r²SCAN is typically 20 to 30% too narrow, by our tests."], "structure": {"cell": {"a": 4.411, "c": 2.87}, "sites": [["Ge", "2a", 0, 0, 0], ["O", "4f", 0.306, 0.306, 0]], "relaxed_in": "r²SCAN", "starting_structure": "a measured one from the Crystallography Open Database"}, "values": {"highest_mode_slope_cm-1_per_GPa": 5.3, "highest_mode_gruneisen_parameter": 1.52, "least_gruneisen_parameter_of_modes_from_50_cm-1": -2.5, "modes": [{"frequency_cm-1": 167, "symmetry": "B1g", "allowed_in": "Raman", "gruneisen_parameter": -2.5, "slope_cm-1_per_GPa": -1.7, "kinetic_energy_and_motion": "O 100%"}, {"frequency_cm-1": 213, "symmetry": "B1u", "allowed_in": "neither Raman nor infrared", "gruneisen_parameter": 0.69, "slope_cm-1_per_GPa": 0.6, "kinetic_energy_and_motion": "Ge 93%"}, {"frequency_cm-1": 311, "symmetry": "Eu", "allowed_in": "infrared", "gruneisen_parameter": 1.68, "slope_cm-1_per_GPa": 2.1, "kinetic_energy_and_motion": "O 70%, Ge 30%"}, {"frequency_cm-1": 363, "symmetry": "Eu", "allowed_in": "infrared", "gruneisen_parameter": 1.86, "slope_cm-1_per_GPa": 2.8, "kinetic_energy_and_motion": "Ge 88%"}, {"frequency_cm-1": 475, "symmetry": "A2g", "allowed_in": "neither Raman nor infrared", "gruneisen_parameter": 0.97, "slope_cm-1_per_GPa": 1.9, "kinetic_energy_and_motion": "O 100%"}, {"frequency_cm-1": 502, "symmetry": "A2u", "allowed_in": "infrared", "gruneisen_parameter": 1.12, "slope_cm-1_per_GPa": 2.3, "kinetic_energy_and_motion": "O 69%, Ge 31%; stretches Ge–O"}, {"frequency_cm-1": 523, "symmetry": "Eg", "allowed_in": "Raman", "gruneisen_parameter": 1.3, "slope_cm-1_per_GPa": 2.8, "kinetic_energy_and_motion": "O 100%"}, {"frequency_cm-1": 648, "symmetry": "B1u", "allowed_in": "neither Raman nor infrared", "gruneisen_parameter": 1.3, "slope_cm-1_per_GPa": 3.4, "kinetic_energy_and_motion": "O 93%; stretches Ge–O"}, {"frequency_cm-1": 650, "symmetry": "Eu", "allowed_in": "infrared", "gruneisen_parameter": 1.77, "slope_cm-1_per_GPa": 4.7, "kinetic_energy_and_motion": "O 88%; stretches Ge–O"}, {"frequency_cm-1": 691, "symmetry": "A1g", "allowed_in": "Raman", "gruneisen_parameter": 1.43, "slope_cm-1_per_GPa": 4.0, "kinetic_energy_and_motion": "O 100%; stretches Ge–O"}, {"frequency_cm-1": 855, "symmetry": "B2g", "allowed_in": "Raman", "gruneisen_parameter": 1.52, "slope_cm-1_per_GPa": 5.3, "kinetic_energy_and_motion": "O 100%; stretches Ge–O"}], "bulk_modulus_GPa": 245, "percent_change_of_axes_for_1_percent_of_volume": {"a": 0.42, "c": 0.15}}, "measured": ["The measured highest Raman-active phonon that isn't an LO mode is 873 cm⁻¹, by Raman spectroscopy (Micoulaut et al., arXiv:cond-mat/0609730, 2006).", "A measured frequency includes anharmonicity, which a harmonic one leaves out, and a mode that the measurement doesn't see can lie higher.", "Measured: bulk modulus 250 GPa (rutile type).", "Measured: bulk modulus 257.6 GPa (rutile structure, 298 K, adiabatic).", "Measured: bulk modulus 258 GPa (rutile, K' fixed at 7)."], "ground_state": {"method": "r²SCAN", "program": "dft", "energy_above_hull_meV_per_atom": 0, "magnetic_order": "none"}, "notes_on_the_results": {"notes": ["A separate calculation of its harmonic spectrum, by frozen waves, found no imaginary mode at its own wavevectors."]}, "run_times": {"this_property": ["r²SCAN relaxation in a fixed cell, 5 runs (6 atoms, 648 k-points): from 8 s (1 step) to 18 s (3 steps) on 4 vCPUs, summing to 63 s.", "r²SCAN DFPT Γ-point phonons with their ground state, 3 runs (6 atoms, 250 k-points): 41 to 48 s each on 4 vCPUs (AMD EPYC), summing to 2.3 min.", "Together these used 13 vCPU-minutes."]}}